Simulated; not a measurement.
{"formula": "MnRuSb6", "space_group": "C2/m", "property": "orbital make-up of the electronic states", "method": {"name": "r²SCAN+rVV10, with Löwdin's projections of the states", "program": "our DFT code", "known_error": "In our tests on 61 crystals, our DFT code and VASP agreed within 0.05 eV on a centre and 1 point on a share nine times in ten, but another choice of orbitals often changes a share by 10 to 60% of itself, and typically moves a centre by 0.1 eV, or by 0.3 for an early metal's d and 0.7 for a metal's p."}, "notes": ["Our DFT code projects the states on free atoms' orbitals, made orthogonal by Löwdin's method, and our own script averages over energy, so counts and shares are approximate.", "A shell's centre is the mean energy of the middle 80% of its filled states, over all its element's atoms, and its marks are the means around their 10% and 90% points. Its count includes its share of the bonds, so a formally empty shell has one too.", "Energies are from the Fermi level, and states are counted down to −12 eV, or −17 for Sb 5s and Sb 5p. A shell may have gaps between its marks, so its centre is a mean and needn't be a level. Weight in a distant band can pull a mark far out, and the centre too.", "Densities of states are of both spins, and are converged to about 5%, except beside narrow peaks and in dips. Those at the Fermi level are averaged over about 0.1 eV, so beside a steep edge they take in its tail.", "The rest of the states lies in shells that aren't named, such as most elements' outer s, or in no orbital, as between the atoms. Most metals' empty p shells aren't projected on, so their neighbours' counts and shares take in part of that weight.", "These states are calculated without spin–orbit coupling, which would split Sb 5p.", "The remaining notes are on the crystal's structure and ground state.", "r²SCAN+rVV10 can give a metal moments that are too large, or that the real one lacks, and can choose the wrong order."], "caution": "The crystal's structure or ground state is in some doubt; see the notes after the results.", "structure": {"cell": {"a": 13.234, "b": 9.343, "c": 9.386, "beta": 134.84}, "sites": [["Mn", "4e", 0.25, 0.25, 0], ["Ru", "4f", 0.25, 0.25, 0.5], ["Sb", "4i", 0.1518, 0, 0.8012], ["Sb", "4i", 0.1539, 0, 0.484], ["Sb", "8j", 0.0063, 0.3408, 0.1591], ["Sb", "8j", 0.1585, 0.3464, 0.6531]], "relaxed_in": "r²SCAN+rVV10", "starting_structure": "a calculated one from the Alexandria database"}, "values": {"filled_shells": {"Mn 3d": {"electrons_per_atom": 5.6, "centre_eV": -3.26, "lower_mark_eV": -4.4, "upper_mark_eV": -1.6}, "Ru 4d": {"electrons_per_atom": 7.6, "centre_eV": -2.28, "lower_mark_eV": -4.8, "upper_mark_eV": -0.9}, "Sb 5s": {"electrons_per_atom": 1.7, "centre_eV": -9.42, "lower_mark_eV": -11.6, "upper_mark_eV": -5.4}, "Sb 5p": {"electrons_per_atom": 3.3, "centre_eV": -3.06, "lower_mark_eV": -6.9, "upper_mark_eV": -1.0}}, "states_at_the_fermi_level_per_eV_per_atom": 0.035, "mean_states_per_eV_per_atom_in_ranges_from_the_fermi_level": {"−1.5 to 0 eV": 0.63, "−0.3 to 0 eV": 0.023, "0 to 0.3 eV": 0.14, "0 to 1.5 eV": 0.46}, "shares_at_the_fermi_level_percent": {"Sb 5p": 47, "Mn 3d": 24, "Ru 4d": 13, "Sb 5s": 10, "the rest": 6}, "states_at_the_fermi_level_per_eV_per_atom_of_its_element": {"Mn 3d": 0.066, "Ru 4d": 0.037, "Sb 5s": 0.004, "Sb 5p": 0.022}}, "ground_state": {"method": "r²SCAN+rVV10", "program": "our DFT code", "energy_above_hull_meV_per_atom": 15, "magnetic_order": "ferromagnetic", "kind_of_order_is_decided_in_this_method": false}, "notes_on_the_results": {"notes": ["Within 1.5 eV of the Fermi level the density of states, per eV and atom and averaged over about 0.1 eV, is highest (1.04) at −1.20 eV. Within 1.5 eV of the Fermi level it is lowest (0.020) at −0.15 eV.", "The remaining notes are on the crystal's structure and ground state.", "The magnetic order is undecided, since the lowest states are too close to rank with confidence."]}, "run_times": {"this_property": ["Our DFT code, r²SCAN+rVV10 single point with density of states (16 atoms, 6×6×6 k-mesh, 10×10×10 k-mesh for the density of states, spin-polarised): 5.8 min on 16 vCPUs (AMD EPYC)."]}}